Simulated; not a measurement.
{"material": "amorphous Pb₄₆Bi₃₉W₁₅ oxide", "family": "optical oxide films and glasses", "design": {"base": "Pb", "second": "W", "second_percent": 15, "third": "Bi", "third_percent": 39, "fourth": null, "fourth_percent": 0}, "nominal_atomic_percent": {"Bi": 15.63, "O": 59.92, "Pb": 18.44, "W": 6.01}, "method": "One cell of this glass, which learned potentials quenched from the melt and DFT then relaxed. One cell's values scatter about the glass's. Springs kept the hot anions from pairing. So fast a quench leaves more disorder than a real glass has, and the composition may really crystallise or unmix. VASP then calculated the cells in r²SCAN+rVV10 at one k-point, without spin. A cell counts as relaxed if no force is over 0.15 eV/Å. A learned potential proposes how the ions follow a strain or a field, and directions in which it slides are pinned. That can leave one cell's modulus a fifth too high. The moduli are Voigt's averages, an upper bound. Neighbours are counted within 1.32 times the cation's usual distance to its three nearest anions, and their means are over the cations. The mean bond length averages each kind of bond's median. The formation energy is from the elements' crystals and molecules, whose runs had their own cutoff and k-meshes, with no correction. The electrons' responses are plain r²SCAN's. The spectrum is of independent electrons on a finer mesh, with the empty bands raised by HSE06's shift. Tauc's line is fitted where α is 30,000 to 200,000 per cm, and no gap is given where it ends well below the cells' lowest transitions. The index is at 633 nm, from ε∞ in a finite field, with that spectrum's dispersion.", "check_against_measurements": {"summary": "Against measurements on dense films and bulk glasses of oxides and oxynitrides, this method's mean error, and its root-mean-square error in a change, were: density 1% low and 5% (45 cases); Young's modulus 18% low and 21% (29 cases); index 1% high and 3% (34 cases); dielectric constant κ 3% low and 37% (76 cases); Tauc gap 13% low and 23% (31 cases, and 1 with no value). Over amorphous materials of all sorts, they were 1% high and 2% for 50 bond lengths, and 1% high and 13% for 53 coordination numbers. No formation energy or thermal conductivity was compared.", "properties": {"density": {"bar": "met", "least_change_taken_as_resolved": "12%"}, "Young's modulus": {"bar": "missed, with an error in a change of 21% (23% among films), against a bar of 11% and 64% for predicting no change", "least_change_taken_as_resolved": "26%"}, "refractive index": {"bar": "missed, with an error in a change of 4.1% among films, against a bar of 3.5% and 19% for predicting no change", "least_change_taken_as_resolved": "7%"}, "dielectric constant κ": {"bar": "missed, with an error in a change of 37% (45% among films), against a bar of 15% and 90% for predicting no change", "least_change_taken_as_resolved": "57%"}, "Tauc gap": {"bar": "missed, with an error in a change of 23%, against a bar of 9% and 39% for predicting no change", "least_change_taken_as_resolved": "26%"}, "mean bond length": {"bar": "missed, with an error in a change of 2.7% among films, against a bar of 2% and 22% for predicting no change", "least_change_taken_as_resolved": "4%"}, "mean coordination number": {"bar": "missed, with an error in a change of 13% (15% among films), against a bar of 10% and 69% for predicting no change", "least_change_taken_as_resolved": "17%"}}}, "doubts": [], "atoms_in_the_cell": {"Bi": 16, "O": 61, "Pb": 19, "W": 6}, "density_g_per_cm3": 8.574, "youngs_modulus_gpa": 36.254, "mean_coordination": 4.902, "mean_bond_length_angstrom": 2.259, "formation_energy_ev_per_atom": -1.535, "static_dielectric_constant": 27.173, "refractive_index": 2.437, "tauc_gap_ev": 2.994, "bulk_modulus_gpa": 35.44, "shear_modulus_gpa": 13.634, "electronic_dielectric_constant": 5.457, "hse06_gap_between_levels_at_gamma_ev": 3.057, "failures": [], "structure_from_the_learned_potential": {"cubic_cell_side_angstrom": 12.712, "positions_angstrom": {"Bi": [[4.506, 8.664, 5.278], [10.857, 1.216, 2.745], [11.719, 1.311, 7.307], [8.85, 12.086, 4.724], [3.16, 5.443, 11.235], [8.573, 3.55, 4.888], [1.645, 7.241, 4.427], [7.755, 10.916, 11.365], [3.224, 8.851, 10.493], [4.879, 7.834, 1.228], [10.524, 4.311, 11.037], [6.605, 10.286, 2.173], [10.275, 5.422, 7.062], [12.617, 6.865, 0.686], [1.384, 11.972, 9.468], [10.845, 8.819, 5.015]], "O": [[4.947, 4.86, 10.339], [9.365, 9.951, 2.865], [6.341, 5.179, 3.834], [5.875, 11.719, 10.799], [5.256, 4.912, 0.286], [8.801, 0.636, 2.842], [6.87, 11.763, 0.534], [6.878, 8.562, 0.987], [1.508, 2.149, 5.667], [5.771, 8.601, 3.614], [3.543, 3.092, 7.702], [2.122, 7.932, 6.508], [10.512, 5.878, 12.457], [2.726, 0.142, 8.018], [4.844, 8.997, 9.184], [0.921, 4.744, 0.552], [7.971, 8.118, 8.632], [3.709, 6.835, 4.414], [9.814, 10.969, 0.366], [12.47, 5.002, 10.357], [0.656, 2.418, 2.296], [11.172, 6.521, 5.396], [7.906, 0.883, 6.056], [8.33, 5.323, 6.092], [5.908, 7.3, 6.188], [7.167, 6.308, 11.116], [4.593, 10.008, 1.204], [9.65, 10.461, 6.443], [4.221, 7.521, 11.908], [10.446, 3.594, 6.014], [10.198, 1.445, 0.627], [1.023, 2.097, 8.261], [11.454, 6.36, 2.32], [11.617, 9.061, 0.861], [12.002, 9.7, 3.405], [1.422, 7.657, 2.063], [10.56, 0.23, 8.754], [2.099, 3.806, 10.038], [8.719, 0.125, 11.302], [9.599, 5.553, 9.647], [2.316, 9.206, 4.142], [5.846, 12.099, 5.147], [5.979, 2.443, 4.924], [7.913, 4.373, 0.262], [11.551, 3.049, 8.947], [12.258, 9.282, 6.469], [0.731, 4.975, 7.719], [3.277, 11.545, 10.459], [3.65, 3.828, 3.556], [1.604, 10.013, 8.728], [8.114, 11.259, 9.069], [11.643, 11.963, 2.009], [3.882, 1.116, 5.838], [0.13, 2.15, 12.118], [0.03, 12.078, 7.518], [6.866, 3.237, 10.766], [2.603, 6.921, 9.701], [10.66, 0.317, 4.873], [2.821, 2.525, 0.461], [9.68, 4.364, 3.265], [5.753, 1.108, 7.722]], "Pb": [[7.436, 7.013, 4.553], [9.085, 7.487, 10.533], [4.866, 11.423, 8.825], [4.49, 12.057, 12.479], [10.984, 0.05, 11.885], [11.793, 4.815, 3.943], [1.499, 10.371, 6.358], [11.034, 10.66, 8.258], [9.254, 6.046, 1.61], [5.736, 3.518, 8.68], [7.634, 9.941, 7.377], [8.438, 0.776, 9.107], [4.609, 4.934, 5.339], [0.833, 7.466, 8.196], [5.974, 7.104, 8.572], [5.554, 3.644, 2.392], [1.397, 9.871, 2.258], [7.943, 1.225, 0.667], [2.659, 1.853, 3.633]], "W": [[1.134, 2.95, 0.632], [10.752, 10.35, 1.794], [2.637, 1.734, 7.044], [6.036, 0.958, 5.934], [6.615, 4.732, 11.785], [0.545, 3.883, 9.095]]}}, "structure_relaxed_by_dft": {"cubic_cell_side_angstrom": 12.193, "positions_angstrom": {"Bi": [[4.042, 8.608, 4.921], [11.182, 0.899, 2.845], [11.188, 1.196, 6.827], [8.891, 11.559, 5.034], [3.454, 5.4, 10.856], [8.351, 2.985, 4.314], [0.915, 7.572, 3.446], [6.942, 9.89, 11.23], [3.169, 8.935, 10.98], [4.992, 7.228, 1.772], [9.895, 3.528, 10.751], [6.292, 10.075, 2.422], [9.652, 4.655, 7.009], [11.999, 6.668, 0.228], [1.348, 11.839, 9.608], [10.058, 8.088, 4.988]], "O": [[5.336, 5.194, 9.626], [8.743, 9.647, 2.921], [5.553, 4.938, 3.912], [6.164, 11.728, 9.881], [5.274, 4.533, 0.094], [9.114, 1.047, 3.48], [6.076, 11.248, 0.411], [6.592, 8.6, 0.926], [1.381, 2.167, 5.418], [6.065, 8.186, 3.651], [3.582, 3.058, 7.051], [2.494, 8.638, 6.534], [10.243, 5.302, 12.067], [2.505, 0.134, 7.865], [5.141, 9.087, 10.178], [1.25, 4.744, 0.238], [7.697, 7.528, 8.286], [3.245, 7.046, 3.596], [9.114, 10.726, 0.532], [11.297, 4.936, 9.605], [1.002, 1.931, 1.259], [10.263, 5.854, 5.191], [7.137, 1.204, 5.264], [7.702, 4.141, 6.334], [4.929, 6.876, 5.983], [7.178, 6.266, 11.285], [4.211, 9.293, 2.048], [9.453, 9.664, 6.53], [3.776, 7.141, 12.14], [10.121, 3.059, 5.556], [10.287, 1.285, 0.917], [1.122, 2.197, 8.109], [11.498, 6.109, 2.176], [10.376, 8.327, 0.589], [11.145, 8.768, 3.16], [1.217, 8.173, 1.423], [9.24, 0.43, 6.83], [1.823, 4.575, 9.271], [8.805, 1.04, 10.945], [8.334, 4.605, 9.668], [1.799, 9.554, 3.818], [5.695, 11.007, 5.166], [4.975, 1.309, 3.739], [7.913, 3.741, 0.136], [10.733, 2.769, 8.367], [11.943, 8.405, 5.836], [0.168, 4.651, 7.046], [3.439, 11.529, 10.391], [3.252, 3.51, 2.99], [1.582, 9.732, 9.327], [8.674, 10.669, 9.143], [11.393, 11.065, 1.836], [3.429, 0.625, 5.571], [0.147, 2.622, 10.707], [11.724, 11.704, 8.207], [6.369, 2.872, 10.221], [2.957, 7.239, 9.634], [10.981, 11.699, 4.678], [2.916, 2.658, 11.434], [9.881, 3.758, 2.85], [5.38, 0.851, 7.217]], "Pb": [[6.855, 6.43, 4.954], [8.956, 6.829, 10.034], [4.511, 10.97, 8.431], [4.938, 0.692, 11.412], [10.553, 12.011, 11.465], [11.647, 4.444, 4.042], [0.943, 10.336, 5.765], [10.633, 9.803, 8.509], [9.143, 5.58, 1.751], [5.993, 3.4, 7.943], [7.471, 9.601, 7.554], [7.872, 0.71, 8.921], [3.476, 5.077, 4.827], [1.263, 7.694, 8.068], [5.323, 7.212, 8.449], [5.355, 3.334, 2.38], [2.141, 10.208, 1.745], [8.045, 1.293, 0.881], [2.601, 1.474, 3.369]], "W": [[1.304, 2.981, 12.05], [10.133, 9.691, 1.764], [2.46, 1.729, 6.798], [5.453, 0.543, 5.393], [6.684, 4.484, 11.138], [0.295, 3.911, 8.636]]}}, "run_times": ["melt and quench on the learned potential PET-MAD-S 1.6 (with VASP's single points, to correct its pressure), 6 runs (100 to 102 atoms): 5,118 to 7,899 s each on 4 vCPUs (AMD EPYC, Intel Xeon).", "r²SCAN+rVV10 relaxation in VASP, 6 runs (100 to 102 atoms): 3,079 to 7,861 s each on 16 vCPUs (AMD EPYC, Intel Xeon).", "r²SCAN response to a field in VASP, 4 runs (100 to 102 atoms): 3,224 to 8,427 s each on 16 vCPUs (AMD EPYC, Intel Xeon).", "r²SCAN+rVV10 force constants in VASP, 4 runs (100 to 102 atoms): 754 to 860 s each on 16 vCPUs (AMD EPYC).", "r²SCAN+rVV10 elastic constants in VASP, 6 runs (100 to 102 atoms): 1,171 to 2,383 s each on 16 vCPUs (AMD EPYC, Intel Xeon).", "HSE06 levels in VASP, 4 runs (100 to 102 atoms): 343 to 724 s each on 16 vCPUs (AMD EPYC, Intel Xeon).", "r²SCAN optical spectrum in VASP, 4 runs (100 to 102 atoms): 876 to 1,815 s each on 16 vCPUs (AMD EPYC, Intel Xeon).", "a step, with no result, 2 runs: 6,592 to 6,883 s each on 16 vCPUs (AMD EPYC)."]}